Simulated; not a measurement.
{"formula": "Cs4RbNaBi2", "space_group": "P-6m2", "property": "orbital make-up of the electronic states", "method": {"name": "r²SCAN+rVV10, with Löwdin's projections of the states", "program": "our DFT code", "known_error": "In our tests on 61 crystals, our DFT code and VASP agreed within 0.05 eV on a centre and 1 point on a share nine times in ten, but another choice of orbitals often changes a share by 10 to 60% of itself, and typically moves a centre by 0.1 eV, or by 0.3 for an early metal's d and 0.7 for a metal's p."}, "notes": ["Our DFT code projects the states on free atoms' orbitals, made orthogonal by Löwdin's method, and our own script averages over energy, so counts and shares are approximate.", "A shell's centre is the mean energy of the middle 80% of its filled states, over all its element's atoms, and its marks are the means around their 10% and 90% points. Its count includes its share of the bonds, so a formally empty shell has one too.", "Energies are from the valence-band top, and states are counted down to −17 eV. A shell may have gaps between its marks, so its centre is a mean and needn't be a level. Weight in a distant band can pull a mark far out, and the centre too.", "The shares of the highest filled and the lowest empty state are means over any states that are degenerate with them. Those within 0.3 eV can differ, since a flatter band nearby can outweigh that state.", "The empty d shell of Cs isn't projected on, so the other atoms' shares take in part of that weight.", "These states are calculated without spin–orbit coupling, which would split Bi 6p, Cs 5p and Rb 4p, and could mix or swap the make-up of the band edges.", "The remaining notes are on the crystal's structure and ground state.", "Without spin–orbit coupling, the gap in r²SCAN+rVV10 of a compound of Pb, Bi or Po can be far wider than the real one, as it is in PbTe and Bi₂Te₃.", "With spin–orbit coupling a gap in r²SCAN+rVV10 is usually too narrow, so it needn't be nearer the real one than the gap without."], "caution": "Some of these results are doubtful; see the notes after them.", "values": {"filled_shells": {"Cs 5p": {"electrons_per_atom": 6.0, "centre_eV": -9.98, "lower_mark_eV": -10.4, "upper_mark_eV": -9.6}, "Rb 4p": {"electrons_per_atom": 6.0, "centre_eV": -12.23, "lower_mark_eV": -12.3, "upper_mark_eV": -12.1}, "Bi 6s": {"electrons_per_atom": 1.8, "centre_eV": -9.05, "lower_mark_eV": -10.1, "upper_mark_eV": -8.8}, "Bi 6p": {"electrons_per_atom": 4.7, "centre_eV": -0.51, "lower_mark_eV": -1.1, "upper_mark_eV": -0.1}}, "shares_within_0.3_eV_of_the_valence_band_top_percent": {"Bi 6p": 88, "the rest": 12}, "shares_within_0.3_eV_of_the_conduction_band_bottom_percent": {"Bi 6p": 14, "Bi 6s": 13, "the rest": 73}, "shares_of_the_highest_filled_state_percent": {"Bi 6p": 93, "the rest": 7}, "shares_of_the_lowest_empty_state_percent": {"Bi 6s": 16, "the rest": 84}}, "structure": {"cell": {"a": 6.209, "c": 12.09}, "sites": [["Cs", "2g", 0, 0, 0.3355], ["Cs", "2h", "1/3", "2/3", 0.1655], ["Rb", "1e", "2/3", "1/3", 0], ["Na", "1f", "2/3", "1/3", 0.5], ["Bi", "1a", 0, 0, 0], ["Bi", "1d", "1/3", "2/3", 0.5]], "relaxed_in": "r²SCAN+rVV10", "starting_structure": "a calculated one from the Open Quantum Materials Database"}, "ground_state": {"method": "r²SCAN+rVV10", "program": "our DFT code", "energy_above_hull_meV_per_atom": 27, "magnetic_order": "none"}, "notes_on_the_results": {"notes": ["The highest energy at which Cs 5p holds most of the states is −9.55 eV, and the next band begins 0.25 eV above that. The highest energy at which Rb 4p holds most of the states is −12.10 eV, and the next band begins 1.55 eV above that.", "The rest of the states lies in shells that aren't named, such as most elements' outer s, or in no orbital, as between the atoms. At the conduction-band bottom it is so large that the named shells are a poor description. Most metals' empty p shells aren't projected on, so their neighbours' counts and shares take in part of that weight.", "The remaining notes are on the crystal's structure and ground state.", "Spin–orbit coupling takes the ground state's density of states at the Fermi level from 0.00 to 0.49 per eV per atom."]}, "run_times": {"this_property": ["Our DFT code, r²SCAN+rVV10 single point with density of states (8 atoms, 108 k-points, 605-point k-mesh for the density of states): 34 s on 16 vCPUs (Intel Xeon)."]}}